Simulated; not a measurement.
{"formula": "Ba2ScInSe5", "space_group": "Cmc2_1", "property": "band gap under pressure", "method": {"name": "r²SCAN+rVV10, from cells of slightly less and more volume with the shape and atoms relaxed, at 0 K", "program": "dft", "known_error": "In our tests of r²SCAN on nine mostly stiff crystals without moments, the gap's dE/d ln V was on average 1.0 eV from the measured one and its dE/dP 7 meV per GPa, though a soft crystal's error per GPa can be many times that."}, "notes": ["The remaining notes are on the crystal's structure and ground state.", "The gap in r²SCAN+rVV10 is typically 20 to 30% too narrow, by our tests."], "caution": "Some of these results are doubtful; see the notes after them.", "values": {"gap_slope_with_pressure_meV_per_GPa": -17.5, "gap_slope_with_log_volume_eV": 0.72, "least_direct_gap_slope_with_log_volume_eV": 0.66, "hydrostatic_bulk_modulus_GPa": 41.4}, "structure": {"cell": {"a": 4.192, "b": 18.625, "c": 13.234}, "sites": [["Ba", "4a", 0, 0.1187, 0], ["Ba", "4a", 0, 0.1349, 0.3726], ["Sc", "4a", 0, 0.2126, 0.665], ["In", "4a", 0, 0.4458, 0.2442], ["Se", "4a", 0, 0.0541, 0.629], ["Se", "4a", 0, 0.2908, 0.0343], ["Se", "4a", 0, 0.3096, 0.3084], ["Se", "4a", 0, 0.3511, 0.683], ["Se", "4a", 0, 0.4952, 0.9155]], "relaxed_in": "r²SCAN+rVV10", "starting_structure": "a calculated one from the Alexandria database"}, "ground_state": {"method": "r²SCAN+rVV10", "program": "dft", "energy_above_hull_meV_per_atom": 2, "band_gap_eV": 1.74, "magnetic_order": "none"}, "notes_on_the_results": {"notes": ["With 2% less and more volume (steps of 0.02 in ln V), and the shape and atoms relaxed, the pressure changes by +0.87 and −0.79 GPa, which is a bulk modulus of 41.4 GPa. Each 1% of volume changes a by 0.23%, b by 0.46% and c by 0.31%.", "The r²SCAN+rVV10 gap changes by −16 meV when squeezed and by +13 meV when stretched, so dE/d ln V is 0.72 eV and dE/dP is −17.5 meV per GPa.", "The least direct gap changes by −14 meV when squeezed and by +13 meV when stretched, so its dE/d ln V is 0.66 eV and its dE/dP is −16.0 meV per GPa.", "A slope of under 1 eV in the volume is within the method's error, so even its sign is unsure."]}, "run_times": {"this_property": ["r²SCAN+rVV10 relaxation in a fixed cell, 6 runs (18 atoms, 80 k-points): from 35 s (3 steps) to 70 s (6 steps) on 16 vCPUs (AMD EPYC), summing to 4.8 min.", "r²SCAN+rVV10 single point with band energies, 3 runs (18 atoms, 20 k-points): from 12 s (bands at 21 k-points) to 29 s (bands at 54 k-points) on 16 vCPUs (AMD EPYC), summing to 53 s.", "Together these used 92 vCPU-minutes."]}}